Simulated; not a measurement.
{"formula": "CaCu3Ga2Ru2O12", "space_group": "Pn-3", "property": "magnetic ground state among collinear orders", "method": {"name": "r²SCAN", "program": "dft", "known_error": "On insulators without a U in our tests, it told rightly whether a magnet has a net moment or is an antiferromagnet in 124 of 135, missed measured ordered moments by 0.4 μB on average, and gave an order to 9 of 22 that really have none. Its competing phases and elements may have used any of our builds. Put on one zero, their energies agreed within 0.13 meV per atom in nine of ten, but about one magnetic run in fifty ended in another state."}, "notes": ["The moments are spins alone, and a site's is that within a sphere whose radius is about 0.4 of its atom's shortest bond. That holds only a third to three quarters of a 4d or 5d ion's spin."], "caution": "Some of these results are doubtful; see the notes after them.", "values": {"magnetic_order": "ferrimagnetic", "kind_of_order_is_decided_in_this_method": true, "net_moment_μB_per_formula_unit": 3.0, "magnetisation_T": 0.18, "site_moments_μB": {"Cu": -0.51, "Ru": 1.4, "O": 0.06}, "list_of_orders": [{"order": "the ground state's order (spins opposed in all of the Cu–Ru pairs at 3.19 Å and none of the Cu–Cu pairs at 3.68 Å)", "energy_meV_per_magnetic_atom": 0}, {"order": "spins opposed in 3/4 of the Cu–Ru pairs at 3.19 Å and none of the Cu–Cu pairs at 3.68 Å", "energy_meV_per_magnetic_atom": 37}, {"order": "spins opposed in 2/3 of the Cu–Ru pairs at 3.19 Å and half of the Cu–Cu pairs at 3.68 Å", "energy_meV_per_magnetic_atom": 46}]}, "structure": {"origin_choice": 2, "cell": {"a": 7.361}, "sites": [["Ca", "2a", 0.25, 0.25, 0.25], ["Cu", "6d", 0.25, 0.75, 0.75], ["Ga", "4b", 0, 0, 0], ["Ru", "4c", 0.5, 0.5, 0.5], ["O", "24h", 0.0561, 0.5743, 0.7513]], "relaxed_in": "r²SCAN", "starting_structure": "a calculated one from the Alexandria database"}, "ground_state": {"method": "r²SCAN", "program": "dft", "energy_above_hull_meV_per_atom": 0}, "notes_on_the_results": {"notes": ["By their coarse meshes of k-points, the list's energies can be several meV off.", "Learned potentials relaxed some other structures of this formula and put them higher, and DFT didn't calculate them, so one may still be lower.", "Spins are opposed in all of the Cu–Ru pairs at 3.19 Å and in none of the Cu–Cu pairs at 3.68 Å.", "This is the lowest state found from 39 collinear starts. The list's distances and energies, per Cu or Ru atom, are from rougher runs with fewer k-points, on the structure relaxed from parallel spins. Some spins of a parallel start turned over by themselves, so there is no relaxed parallel state to compare with. The list leaves out further states, from +47 up.", "Without a U, the gap in r²SCAN of a compound with moments on an open d shell can be several times too narrow.", "The ground state leaves out spin–orbit coupling, which is strong on Ru, and can change or remove the moments, and with them the order and any gap."]}}